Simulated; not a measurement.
{"formula": "TaFe2", "space_group": "P6_3/mmc", "property": "relaxed structure and ground state", "method": {"name": "BLYP", "program": "dft", "in_general": "The crystal is relaxed with density functional theory in a plane-wave PAW code, using BLYP, a GGA functional, with spin. DFT starts from a learned potential's guess (PET-MAD or PET-OMat) where that lies near the starting structure, and from the starting structure too where the guess goes far. A few collinear magnetic orders are tried wherever a moment survives, and the relaxation keeps the starting symmetry unless such an order lowers it. All this is at 0 K, for perfectly ordered crystals, without zero-point energy, spin–orbit coupling, a Hubbard U or long-range dispersion forces."}, "caution": "Some of these results are doubtful; see the notes after them.", "structure": {"cell": {"a": 4.833, "c": 7.986}, "sites": [["Ta", "4f", "1/3", "2/3", 0.0639], ["Fe", "2a", 0, 0, 0], ["Fe", "6h", 0.8303, 0.6606, 0.25]], "relaxed_in": "BLYP", "starting_structure": "a calculated one from the Materials Project", "before_relaxation": {"space_group": "P6_3/mmc", "cell": {"a": 4.865, "c": 7.906}, "sites": [["Ta", "4f", "1/3", "2/3", 0.0577], ["Fe", "2a", 0, 0, 0], ["Fe", "6h", 0.8307, 0.6614, 0.25]]}}, "values": {"volume_Å3_per_atom": 13.46, "density_g_per_cm3": 12.03, "formation_energy_eV_per_atom": -0.177, "band_gap_eV": 0.0, "magnetic_order": "ferrimagnetic", "net_spin_moment_μB_per_formula_unit": 0.85, "largest_atomic_spin_moment_μB": 1.59}, "notes_on_the_results": {"notes": ["Relaxed TaFe₂: space group P6_3/mmc, 12 atoms in the primitive cell, 13.46 Å³ per atom, 12.03 g/cm³", "Neighbours: Ta has 12 Fe (9 at 2.84 and 3 at 2.86 Å) and 4 Ta at 2.97 Å. Fe1 has 6 Fe at 2.45 Å and 6 Ta at 2.84 Å [icosahedron]. Fe2 has 6 Fe (2 at 2.37, 2 at 2.45 and 2 at 2.46 Å) and 6 Ta (4 at 2.84 and 2 at 2.86 Å) [icosahedron].", "Formation energy: −0.177 eV per atom, from bcc Ta (space group Im-3m) and ferromagnetic bcc Fe (space group Im-3m).", "Magnetism: undecided, since the lowest states are too close to rank with confidence. One has opposed spins and no net moment, and the results here are for another, which is ferrimagnetic, with a net moment of 0.85 μB per formula unit (μ₀M = 0.244 T). Spins are parallel out to 2.37 Å, and opposed in half of the Fe1–Fe2 pairs at 2.45 Å and in none of the Fe2–Fe2 pairs at 2.46 Å. The moments within atomic spheres, whose radii are about 0.4 of each atom's shortest bond and so grow with it, are Ta 0.02 and −0.11; Fe1 1.35; Fe2 1.59 and −1.25 μB.", "This is the lowest state found from 30 collinear starts. On the structure relaxed from parallel spins, rougher runs with fewer k-points give the states these energies in meV per Fe, by the share of pairs that are opposed: this order (none of Fe2–Fe2 at 2.34 Å, half of Fe1–Fe2 at 2.45 Å, none of Fe1–Fe1 at 3.99 Å and all of Fe2–Fe2 at 4.24 Å), −2.2; none of Fe2–Fe2 at 2.34 Å, all of Fe1–Fe2 at 2.45 Å, none of Fe1–Fe1 at 3.99 Å and none of Fe2–Fe2 at 4.24 Å (0.9 to 1.5 μB on Fe), 0; none of Fe2–Fe2 at 2.34 Å, half of Fe1–Fe2 at 2.45 Å, all of Fe1–Fe1 at 3.99 Å and all of Fe2–Fe2 at 4.24 Å, +1.3; all of Fe2–Fe2 at 2.34 Å and all at 4.24 Å (1.2 μB on only half of the Fe), +19.7. With each relaxed and with the full k-points, this state lies 12.1 meV per Fe below parallel spins. The list leaves out further states, from +7.9 up.", "This order shifts atoms by up to 0.02 Å, which is averaged out in the structure above.", "Band gap (BLYP): none, so it is a metal. The density of states at the Fermi level, averaged over about 0.1 eV, is 1.20 per eV per atom. Its spin polarisation is 1%, in favour of the minority spin."]}, "run_times": {"this_calculation": ["BLYP single point, 9 runs (12 atoms, spin-polarised): from 15 s (75 k-points) to 3.4 min (320 k-points, light settings) on 4 vCPUs (AMD EPYC), summing to 18 min.", "BLYP single point, 11 runs (spin-polarised, light settings): from 53 s (24 atoms, 160 k-points) to 6.0 min (12 atoms, 320 k-points) on 16 vCPUs, summing to 31 min.", "BLYP relaxation, 6 runs (12 atoms, 320 k-points, spin-polarised): from 13 s (6 steps) to 33 s (9 steps) on 16 vCPUs, summing to 2.0 min.", "BLYP single point, 15 runs (12 atoms): from 5 s (320 k-points, light settings) to 38 s (700 k-points, spin-polarised) on 4 vCPUs (AMD EPYC), summing to 3.6 min.", "BLYP single point, 3 runs (spin-polarised): from 13 s to 26 s (both of those: 12 atoms, 700 k-points) on 16 vCPUs, summing to 53 s.", "BLYP single point with band energies (12 atoms, 700 k-points, bands at 138 k-points, spin-polarised): 24 s on 16 vCPUs (AMD EPYC).", "Together these used 10 vCPU-hours."]}}